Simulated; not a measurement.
{"formula": "InAl2P3", "space_group": "Cc", "property": "point defect", "of": {"defect": "Sn on In's site"}, "method": {"name": "r²SCAN supercell at one k-point, searched from several starting structures in PBEsol, corrected for its size, and set against HSE06's band edges", "program": "VASP 6.6.1, with our DFT code for the band edges and the permittivity, and pydefect 0.10.1 for the correction", "known_error": "Twenty donors' levels were 0.15 eV from measured ones on average, but the seven deeper than 0.1 eV were 0.4 off and the worst 1.4; formation energies were 0.5 eV off for Schottky and Frenkel pairs, nearly all in halides, and a like calculation of neutral oxygen vacancies was 0.8 eV off."}, "notes": ["Charges from +1 to −1 were calculated, in a supercell of 48 atoms whose images lie 10.5 Å apart. There, at one mean-value k-point, away from Γ, VASP relaxed eleven defect structures with PBEsol, and then, with r²SCAN, the best at each charge that the defect held. A relaxation stops, often at its first step in the second functional, once it is predicted to gain under 4 meV more in the first or 8 meV in the second, and that gain is counted. One that runs out of steps may have up to 50 meV left. The size correction (after Kumagai and Oba) uses a static permittivity of 10.4 to 10.5 by axis.", "Only the nearest neighbours are listed, so longer bonds may be left out.", "The remaining notes are on the crystal's structure and ground state.", "The gap in r²SCAN is typically 20 to 30% too narrow, by our tests."], "caution": "Some of these results are doubtful; see the notes after them.", "structure": {"cell": {"a": 6.87, "b": 11.917, "c": 6.865, "beta": 109.34}, "sites": [["In", "4a", 0, 0.0863, 0], ["Al", "4a", 0.0002, 0.4172, 1], ["Al", "4a", 0.0007, 0.2535, 0.5006], ["P", "4a", 0.1067, 0.4179, 0.3672], ["P", "4a", 0.1331, 0.2609, 0.869], ["P", "4a", 0.137, 0.093, 0.3906]], "relaxed_in": "r²SCAN", "starting_structure": "a calculated one from the Alexandria database"}, "values": {"host_band_gap_eV": 2.32, "stable_charges": [1, 0], "further_charges_may_be_stable": true, "transition_levels": [{"charges": "+1/0", "above_valence_band_eV": null, "below_conduction_band_eV": null}], "formation_energy_with_fermi_level_at_valence_band_top_eV": {"+1": -1.1, "0": null, "-1": 3.33}, "formation_energy_with_fermi_level_in_mid_gap_eV": 0.06, "growth_for_these_energies": {"favours_the_defect": "most", "chemical_potentials_from_elements_at_0_K_eV": {"Sn": 0.0, "In": -0.65}, "in_equilibrium_with": ["solid InP from the Materials Project", "solid SnP from our own calculations"]}, "unpaired_electrons": {"+1": 0, "0": 1}}, "ground_state": {"method": "r²SCAN", "program": "our DFT code", "energy_above_hull_meV_per_atom": 3, "magnetic_order": "none"}, "notes_on_the_results": {"notes": ["Aligned by the mean electrostatic potential, HSE06's valence-band top lies 0.29 eV below r²SCAN's, and its conduction-band bottom 0.06 eV above r²SCAN's, whose gap is 1.96 eV with the supercell's settings. Unless it is said below, a deep level stays put while those edges move, so its depth changes by that edge's shift.", "It isn't known whether the defect can turn negative.", "At a charge of +1, it has 4 P at 2.52 Å, where In had 4 P at 2.55 Å. At a charge of 0 the defect has the localised electron. 34% of its orbital is on one Sn, with 40% in all on three P nearby. The Sn's 4 bonds to P, of 2.52 Å, lengthen by between 0.08 and 0.12 Å.", "These energies put the crystal 3 meV per atom above its competing phases of other formulas, which is within the functional's error, so it is taken as level with them, which narrows the chemical potentials' range or fixes them.", "The following capture's numbers are only for information, and aren't settled, since the energy of one of its two charges isn't. At a charge of 0 the defect can capture a hole from the valence-band top, which frees 1.93 eV. The atoms then move, by 2.4 amu^½ Å in mass-weighted distance, and give 0.32 eV to phonons, so the emission peaks at 1.61 eV. Of that relaxation, 0.05 eV is the correction for the cell's size, mostly for the ions' polarisation beyond it. The motion and its forces are only those within the cell. By the forces that set off that motion, the phonons' mean energy is 35 meV, and so the Huang–Rhys factor is 9.0. That makes the band 0.25 eV wide at half its height in the cold, and 0.32 eV at 300 K. The two states' parabolas cross 2.0 eV up, which is the classical barrier to capture without light. Any error in HSE06's gap passes into these energies.", "At a charge of 0 the electron is loosely trapped. In our tests such ones came out up to 1.1 eV deeper than in HSE06, so that charge's energy and levels aren't settled.", "These numbers aren't settled, and are only for information. With the Fermi level at the valence-band top, the formation energy came out at 0.83 eV at a charge of 0. A localised carrier's energy is from an orbital of the distorted cell without it, and moves with its band edge from r²SCAN to HSE06. Counted from the valence-band top, the runs put the level (+1/0) at 1.93 eV.", "With the Fermi level less than 1.10 eV above the valence-band top its energy is below zero, so it would form until it had pushed the Fermi level back."]}, "run_times": {"this_property": ["Our DFT code, r²SCAN single point (12 atoms, 36 k-points): 9 s on 4 vCPUs (Intel Xeon 6975P-C).", "Our DFT code, HSE06 single point (12 atoms, 36 k-points): 42 s on 16 vCPUs (AMD EPYC).", "Our DFT code, r²SCAN single point with band energies (12 atoms, 80 k-points, bands at 4 k-points): 13 s on 4 vCPUs (Intel Xeon Platinum 8375C).", "Our DFT code, r²SCAN DFPT Γ-point phonons, permittivity and Born charges with their ground state (12 atoms, 4×4×4 k-mesh, 6×6×6 k-mesh for the density and further k-points of its own for the field's response): 7 s on one H100 GPU.", "pydefect, finite-size charge corrections, 14 runs: 2 to 4 s each on 4 vCPUs, summing to 30 s.", "Its runs, timed or not, include those on the perfect crystal, and any on an element, but not those behind its hull of competing phases."]}}